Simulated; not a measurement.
{"kind": "the pinning of a ferroelectric domain wall by a point defect", "material": "Hf₀.₅Zr₀.₅O₂ (ordered, in planes that alternate along c)", "phase": "the polar orthorhombic phase (Pca2₁), with its long axis a, its polar and spacer layers of oxygen stacked along b, and its polar axis c. Its non-polar parent is taken as the cubic fluorite", "condition": "on its own relaxed lattice", "wall": "180° wall on (010), with the tetragonal pattern kept and the polar layers in register", "domains": "B is A under the operation (−a,b,−c) about a cation's site of the cubic fluorite. The tetragonal pattern is the oxygen columns' alternating shift along a.", "route": "As the wall moves, each oxygen stays within its own tetrahedron of cations.", "defect": "Si in place of Hf, neutral", "site": "at (0, 0, 0) of the non-polar parent's cell", "method": "Plane-wave PAW DFT at 0 K, with no applied field and no zero-point energy, in our DFT code, whose builds are named with the runs below. The main method is r²SCAN+rVV10, on whose forces the structures were relaxed. The periodic cell has 216 sites and two walls, and is 45 Å long. Its vectors are held at the clean cell's, midway through a step. The defect repeats every 7.3 Å along the wall, one to 53 Å², and every energy is for that area. One wall was put at 4 places, 5.0 Å apart. At each, the defect began on its own site, wherever the switching had carried that, and its diffusion wasn't searched. Deep in a domain the defect lies 13.9 Å or more from either wall. Each time DFT relaxed it, the learned potential PET-MAD then relaxed 11 shaken copies, and DFT tried the lowest other forms that it found, and those from the wall's other places, if any. PET-MAD also relaxed up to 8 starts each time with one nearby oxygen moved by about 1 Å. DFT tried up to three low forms from those, and any like forms from the other places, short of a hop, which lowered none of the structures. At its lowest place, the host's moves and any empty site count from a clean cell whose wall lies only about there, which can shift them by 0.1 Å or more. A climbing elastic band joins each place to the next. It began on the clean wall's path, and on another too where PET-MAD found a lower one from other orders of the moving rows. The values in r²SCAN, PBEsol, LDA and HSE06 are single points on the main method's structures, stretched to each one's own lattice, which tend to agree better than separate relaxations would. At this wall the LDA can favour the form halfway through a step, where it usually has no point. So its barriers, which count from a band's ends, can lie far under its highest climbs, as they did by 21 to 69% in three alloys that are rich in Zr. Our DFT code's energies are on a shifted 2×2×1 k-mesh, at a cutoff of 540 eV (510 in HSE06). Its search for lower electronic states was on for each of those points, which were closed shells, without spin.", "numerical_checks": "For 55 cases in AlN, GaN and ZnO, a cell of 1.5 or 2 times the area, with longer columns, changed 54 bindings by 0.012 eV on average (7% of their mean size, and 0.15 eV at most, though some under 0.04 eV rose by half or more), and one by 0.22 eV, or 46% (GaN's N vacancy with a charge of +3, which took another form in the wider cell). But the barrier through the defect, less the clean wall's, fell in 46 of the 47 that have one, on average by about 100% of its mean size, and in nine enough to change its sign. For three defects in PbTiO₃, at 2.25 times the area, those two changes were 27% and 87%. For six at HfO₂'s Pbca wall, at twice the area, they were 7% and 104%, and for a charged vacancy the second changed sign. At another of HfO₂'s (010) walls three bindings fell by 8 to 38%, most for a charged vacancy that had held the wall partway through a step. So barriers, and such bindings, hold only for the cell that is named. Other walls of fluorites, and the niobates, hadn't been compared so. In 16 cases VASP's bindings on the same structures differed by 4% on average. Three times as many shaken copies changed none of 15 defects in AlN, HfO₂ and PbTiO₃ by over 1 meV, but shakes can miss a lower form altogether. Only fluorites can have had such starts, and the method says if they did. ", "series": ["The 180° wall on (010), with the tetragonal pattern kept and the polar layers in register, moving so that each oxygen stays within its own tetrahedron of cations, in Hf₀.₅Zr₀.₅O₂ (ordered, in planes that alternate along c), on its own relaxed lattice, with a defect at (0, 0, 0) of the non-polar parent's cell, in a supercell of 216 sites, changing the defect", "The 180° wall on (010), with the tetragonal pattern kept and the polar layers in register, moving so that each oxygen stays within its own tetrahedron of cations, in Hf₀.₅Zr₀.₅O₂ (ordered, in planes that alternate along c), with Si in place of Hf, neutral, at (0, 0, 0) of the non-polar parent's cell, changing the biaxial strain", "The 180° wall on (010), with the tetragonal pattern kept and the polar layers in register, moving so that each oxygen stays within its own tetrahedron of cations, with Si in place of a cation, neutral, at (0, 0, 0) of the non-polar parent's cell, in a supercell of 216 sites, changing the crystal"], "lab_check": "No measured wall energy, barrier or binding energy was found for HfO₂ or ZrO₂, so these values are unchecked. Of the first twelve 180° walls calculated in Hf₀.₅Zr₀.₅O₂, the main method's lowest is the one that is locally Pbca, which is the one that has been imaged (PMC8814215). That is a weak test, since earlier calculations agree. A preprint's line scans find more La at two of HfO₂'s walls than in the domains (arXiv:2603.15041), and our mark, set beforehand, was that La paired with a vacancy binds by over 0.05 eV at more than half of the walls. It does so at four of the six that were calculated, one of them by only 0.07 eV, and the other two give no binding, since the vacancy hops. That too is weak, as it tests only a sign, and our rule for telling a hop was settled after those runs.", "doubts": ["The defect's own distortion blurs where the wall lies, so the wall's places are only numbered, as the bands join them. A wall can slide as it relaxes, and several starts can end as one, so the numbered places needn't be those where it was put, nor evenly spaced."], "frame": "The wall lies in the xy plane, with the domain A above it and B below, and a step moves it upwards, so that B grows. From the non-polar parent, A's cations are shifted against its anions towards +x, and B's towards −x, and at a 90° wall both towards +z as well. A row is a line of atoms along x.", "meanings": "The binding energy is how far the lowest of the wall's places lies below the defect deep in the domain that it prefers. It's about zero or negative for a defect that repels the wall. The highest climb is the largest rise from any place to a later one as the wall passes, where steps beyond those calculated are taken to have the clean barrier.", "binding_energy_eV": {"r²SCAN+rVV10": 0.987, "r²SCAN": 0.888, "PBEsol": 0.927, "LDA": 1.051, "HSE06": 0.847}, "energy_deep_in_B_less_that_deep_in_A_eV": {"r²SCAN+rVV10": 0.0, "r²SCAN": -0.001, "PBEsol": 0.0, "LDA": 0.001, "HSE06": -0.001}, "clean_wall's_barrier_eV": {"r²SCAN+rVV10": 0.141, "r²SCAN": 0.158, "PBEsol": 0.127, "LDA": 0.08, "HSE06": 0.145}, "barrier_of_the_step_through_the_defect_upwards_and_downwards_eV": {"r²SCAN+rVV10": [0.494, 0.051], "r²SCAN": [0.491, 0.037], "PBEsol": [0.382, 0.107], "LDA": [0.426, 0.104], "HSE06": [0.465, 0.065]}, "highest_climb_to_pass_the_defect_upwards_and_downwards_eV": {"r²SCAN+rVV10": [1.128, 1.128], "r²SCAN": [1.045, 1.046], "PBEsol": [1.054, 1.054], "LDA": [1.131, 1.131], "HSE06": [0.992, 0.993]}, "agreement": "The methods agree on the sign of the defect's binding energy to the wall, and span 19% of the largest value. The methods agree on the sign of the barrier of the step through the defect, as the mean of its two directions, less the clean wall's, and span 42% of the largest value. The methods agree on the sign of the highest climb to pass the defect, in the harder direction, less the clean wall's barrier, and span 19% of the largest value.", "as_the_wall_passes": {"states": ["defect deep in A", "wall at place 1", "top of band 1", "wall at place 2", "top of band 2", "wall at place 3", "top of band 3", "wall at place 4", "defect deep in B"], "energies_eV": {"r²SCAN+rVV10": [0.0, 0.042, 0.062, -0.987, -0.493, -0.544, -0.437, -0.445, 0.0], "r²SCAN": [0.0, 0.084, 0.093, -0.889, -0.398, -0.435, -0.316, -0.318, -0.001], "PBEsol": [0.0, -0.067, -0.012, -0.927, -0.546, -0.653, -0.535, -0.546, 0.0], "LDA": [0.0, -0.072, -0.017, -1.051, -0.626, -0.729, -0.644, -0.67, 0.001], "HSE06": [0.0, 0.056, 0.079, -0.848, -0.383, -0.448, -0.334, -0.341, -0.001]}}, "in_r²SCAN+rVV10": {"clean_wall_energy_mJ_per_m2": 368, "single_domain": {"lattice_Å": {"a": 5.251, "b": 5.039, "c": 5.063}, "change_of_polarisation_as_the_wall_passes_by_Berry_phases_µC_per_cm2": 107.8}, "deep_in_A": {"Si in place of Hf": {"distances_to_the_nearest_counter_ions_Å": [1.67, 1.68, 1.69, 1.69, 2.64, 2.64, 2.64, 2.8], "Bader_charge": 3.3}, "furthest_move_of_a_host_atom": "O, by 0.85 Å"}, "deep_in_B": {"Si in place of Hf": {"distances_to_the_nearest_counter_ions_Å": [1.67, 1.68, 1.69, 1.69, 2.64, 2.64, 2.64, 2.8], "Bader_charge": 3.3}, "furthest_move_of_a_host_atom": "O, by 0.85 Å"}, "at_the_lowest_of_the_wall's_places": {"Si in place of Hf": {"distances_to_the_nearest_counter_ions_Å": [1.67, 1.68, 1.69, 1.7, 2.64, 2.69, 2.7, 2.7], "Bader_charge": 3.3}, "furthest_move_of_a_host_atom": "O, by 0.79 Å"}}, "from_the_last_filled_level_to_the_first_empty_one_on_the_k-mesh_deep_in_A_deep_in_B_and_at_the_lowest_place_eV": {"r²SCAN+rVV10": [4.55, 4.55, 4.5], "HSE06": [5.68, 5.68, 5.63], "with_the_walls_and_no_defect": {"r²SCAN+rVV10": 4.5, "HSE06": 5.62}}, "structure_in_r²SCAN+rVV10": {"about": "The atoms within 3.9 Å of the defect at the lowest of the wall's places, in Å from it.", "atoms": ["Si 0.000 0.000 0.000", "O 0.941 -0.856 -1.083", "O 1.058 0.909 0.945", "O -1.089 0.906 -0.914", "O -0.987 -0.932 1.017", "O 1.472 -1.669 1.412", "O 1.413 1.691 -1.546", "O -1.512 -1.701 -1.462", "O -1.406 1.618 1.649", "Zr 2.400 -0.043 2.454", "Zr 2.437 0.056 -2.495", "Zr -2.474 -0.061 2.470", "Zr -2.482 0.009 -2.477", "Hf -0.032 -2.484 2.475", "Zr -2.454 2.537 0.146", "Zr 2.490 2.565 -0.074", "Hf -0.028 -2.636 -2.483", "O 0.696 -0.675 3.504", "Hf -0.029 2.748 -2.492", "Zr -2.572 -2.686 -0.074", "Zr 2.609 -2.714 0.146", "Hf -0.075 2.917 2.556"]}, "notes_on_the_results": {"doubts": ["Deep in A the defect shifted 1 of the rows beside it by over a third of a reversal.", "Deep in B the defect shifted 1 of the rows beside it by over a third of a reversal."]}, "run_times": ["r²SCAN+rVV10 relaxation of the unit cell in our DFT code, with starts or steps proposed by the learned potential PET-MAD, and its Berry phases (12 atoms): 55 s on 8 vCPUs (AMD EPYC).", "r²SCAN+rVV10 relaxations and elastic bands of a clean wall in our DFT code, with starts or steps proposed by the learned potential PET-MAD (108 atoms): 3,581 s on 8 vCPUs (AMD EPYC).", "r²SCAN+rVV10 single points in our DFT code, with a search for lower electronic states (108 atoms): 784 s on 8 vCPUs (AMD EPYC).", "r²SCAN+rVV10 relaxations and elastic bands of the clean wall in the defect's cell, in our DFT code, with starts or steps proposed by the learned potential PET-MAD (216 atoms): 1,965 s on 32 vCPUs (AMD EPYC).", "r²SCAN+rVV10 relaxations of the defect with the wall at one place, in our DFT code, with starts or steps proposed by the learned potential PET-MAD, 6 runs (216 atoms): 279 to 391 s each on 16 vCPUs (AMD EPYC).", "r²SCAN+rVV10 relaxations in our DFT code, where the defect's forms at the wall's places differed, from each other's (216 atoms): 2,491 s on 16 vCPUs (AMD EPYC).", "a search by the learned potential PET-MAD for forms of the defect with one anion moved far, and r²SCAN+rVV10 relaxations in our DFT code of any low ones, 6 runs: 120 to 144 s each on 16 vCPUs (AMD EPYC, Intel Xeon).", "r²SCAN+rVV10 elastic bands of one step of the wall, in our DFT code, with starts or steps proposed by the learned potential PET-MAD, 3 runs (216 atoms): 1,612 to 2,285 s each on 16 vCPUs (AMD EPYC).", "r²SCAN+rVV10 single points in our DFT code, with a search for lower electronic states, 2 runs (216 atoms): 1,004 to 1,922 s each on 16 vCPUs (AMD EPYC).", "r²SCAN relaxation of the unit cell in our DFT code, with starts or steps proposed by the learned potential PET-MAD, and its Berry phases (12 atoms): 61 s on 8 vCPUs (AMD EPYC).", "r²SCAN single points in our DFT code, with a search for lower electronic states, 2 runs (216 atoms): 987 to 2,663 s each on 16 vCPUs (AMD EPYC).", "PBEsol relaxation of the unit cell in our DFT code, with starts or steps proposed by the learned potential PET-MAD, and its Berry phases (12 atoms): 62 s on 8 vCPUs (AMD EPYC).", "PBEsol single points in our DFT code, with a search for lower electronic states, 2 runs (216 atoms): 329 to 734 s each on 16 vCPUs (AMD EPYC, Intel Xeon).", "LDA relaxation of the unit cell in our DFT code, with starts or steps proposed by the learned potential PET-MAD, and its Berry phases (12 atoms): 55 s on 8 vCPUs (AMD EPYC).", "LDA single points in our DFT code, with a search for lower electronic states, 2 runs (216 atoms): 239 to 577 s each on 16 vCPUs (AMD EPYC).", "HSE06 relaxation of the unit cell in our DFT code, with starts or steps proposed by the learned potential PET-MAD (12 atoms): 60 s on 8 vCPUs (AMD EPYC).", "HSE06 single points in our DFT code, with a search for lower electronic states, 2 runs (216 atoms): 147 to 244 s each on one H200."]}